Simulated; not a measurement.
{"formula": "Zn4P6N12S", "space_group": "I-43m", "property": "point defect", "of": {"defect": "S vacancy"}, "method": {"name": "DD-RSH-CAM supercell at one k-point, with the atoms held where r²SCAN left them after a search in PBEsol, and corrected for its size", "program": "VASP 6.6.1, with our DFT code for the band gap and the permittivities, and pydefect 0.10.1 for the correction", "known_error": "Seven anion vacancies' levels were 0.2 eV from measured ones on average."}, "notes": ["Only the nearest neighbours are listed, so longer bonds may be left out.", "The remaining notes are on the crystal's structure and ground state.", "The gap in r²SCAN is typically 20 to 30% too narrow, by our tests."], "caution": "Some of these results are doubtful; see the notes after them.", "structure": {"cell": {"a": 8.176}, "sites": [["Zn", "8c", 0.1658, 0.1658, 0.1658], ["P", "12d", 0.25, 0.5, 0], ["N", "24g", 0.1401, 0.1401, 0.41], ["S", "2a", 0, 0, 0]], "relaxed_in": "r²SCAN", "starting_structure": "a calculated one from the Materials Project"}, "values": {"host_band_gap_eV": 6.84, "stable_charges": [2, 0, -2], "further_charges_may_be_stable": true, "transition_levels": [{"charges": "+2/0", "above_valence_band_eV": 3.41, "below_conduction_band_eV": 3.44}, {"charges": "0/-2", "above_valence_band_eV": 5.19, "below_conduction_band_eV": 1.65}]}, "ground_state": {"method": "r²SCAN", "program": "our DFT code", "energy_above_hull_meV_per_atom": 0, "magnetic_order": "none"}, "notes_on_the_results": {"notes": ["Charges from +2 to −4 were calculated, in a supercell of 92 atoms whose images lie 11.6 Å apart. There, at one mean-value k-point, away from Γ, VASP relaxed 20 defect structures with PBEsol, and then, with r²SCAN, the best at each charge that the defect held. A relaxation stops, often at its first step in the second functional, once it is predicted to gain under 4 meV more in the first or 8 meV in the second, and that gain is counted. One that runs out of steps may have up to 50 meV left. The size correction (after Kumagai and Oba) uses a static permittivity of 8.1.", "VASP then ran DD-RSH-CAM on seven of the defect's structures and on the perfect cell, with the atoms held. Those are the states that were stable in r²SCAN or might become so, and the hybrid hasn't tested any other charge. The valence-band top is the perfect cell's highest level, moved by r²SCAN's step from its k-point to the true top, and the gap of 6.8 eV is DD-RSH-CAM's by our DFT code. DD-RSH-CAM's share of exact exchange falls from 100% at short range to 24% at long range, which is the inverse of the crystal's electronic permittivity, and is half way between at 0.3 Å.", "The study in r²SCAN has these doubts. A charge more negative than −2 would be unusual for this defect, and isn't counted. Whether a charge more negative than −2 is stable isn't known, since that turns on an energy that this method can't give. The hybrid ran only on its structures, so a level beside a charge of −3 isn't settled here either.", "As the Fermi level rises through the gap, the defect's charge seems to go from +2 to 0, then −2, then −3, then −4. (+2/0) lies 3.41 eV above the valence-band top and 3.44 eV below the conduction-band bottom. It takes more than one electron at once (negative U), and there the charge +1 lies 0.23 eV higher. (0/−2) lies 5.19 eV above the valence-band top and 1.65 eV below the conduction-band bottom. It takes more than one electron at once, but there the charge −1 lies 0.04 eV higher, so near that a negative U isn't shown. (−2/−3) isn't settled, and came out 5.91 eV above the valence-band top and 0.94 eV below the conduction-band bottom. (−3/−4) isn't settled, and came out 6.35 eV above the valence-band top and 0.50 eV below the conduction-band bottom.", "Counting from the valence-band top, the study from r²SCAN's energies, in HSE06's gap of 5.8 eV, has (+2/0) at 2.65 eV; (0/−2) at 4.23 eV; (−2/−3) at 5.04 eV; (−3/−4) at 5.44 eV. That puts (+2/0) 3.18 eV, (0/−2) 1.60 eV, (−2/−3) 0.78 eV and (−3/−4) 0.38 eV below HSE06's conduction-band bottom. Not all of that study's levels are settled.", "At a charge of +2, its 4 nearest Zn (at first 2.35 Å away) move about 0.65 Å outwards. At a charge of 0, its 4 nearest Zn (at first 2.35 Å away) move about 0.1 Å inwards. At a charge of −2, its 4 nearest Zn (at first 2.35 Å away) move about 0.45 Å inwards. At a charge of −3, with one unpaired electron and 76% of the atoms' spin on four Zn, one Zn atom nearby moves 1.2 Å towards the site, and then has 2 N at 2.33 to 2.65 Å and 2 Zn at 2.45 to 2.49 Å, while one other Zn atom moves 1.2 Å towards the site. At a charge of −4, one Zn atom nearby moves 1.5 Å towards the site, and then has 3 Zn at 2.44 to 2.64 Å and 3 N at 2.74 to 2.93 Å, while one other Zn atom moves 1.5 Å towards the site.", "At a charge of −3 or −4 the defect has more electrons than its kind usually holds. The extra electrons may be trapped on the host's atoms beside it, and no run shows whether they would be lower if trapped far away."]}, "run_times": {"this_property": ["Our DFT code, r²SCAN DFPT permittivity and Born charges with their ground state (23 atoms, 32 k-points, further k-points of its own for the field's response): 13 s on 16 vCPUs (AMD EPYC).", "Our DFT code, RPA@r²SCAN dielectric matrix at one q-point with its ground state (23 atoms, 2 k-points, 1,140 empty bands, 150 eV screening cutoff): 20 s on 16 vCPUs (AMD EPYC).", "Our DFT code, DD-RSH-CAM single point (23 atoms, 3×3×3 k-mesh): 31 s on 16 vCPUs (AMD EPYC).", "Our DFT code, DD-RSH-CAM's screened stand-in single point with band energies (23 atoms, 3×3×3 k-mesh, bands at 4 k-points): 72 s on 16 vCPUs (AMD EPYC).", "Our DFT code, r²SCAN single point (23 atoms, 32 k-points): 10 s on 4 vCPUs (AMD EPYC).", "Our DFT code, HSE06 single point with band energies (23 atoms, 3×3×3 k-mesh, bands at 4 k-points): 62 s on 16 vCPUs (AMD EPYC).", "Our DFT code, r²SCAN single point with band energies (23 atoms, 4×4×4 k-mesh, bands at 4 k-points): 13 s on 4 vCPUs (AMD EPYC).", "Our DFT code, r²SCAN DFPT Γ-point phonons, permittivity and Born charges with their ground state (23 atoms, 32 k-points, further k-points of its own for the field's response): 43 s on 16 vCPUs (AMD EPYC).", "pydefect, finite-size charge corrections, 29 runs: 1 to 3 s each on 4 vCPUs, summing to 60 s.", "Its runs, timed or not, include those on the perfect crystal, and the semilocal search for the defect's structures."]}}